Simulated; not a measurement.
{"film": "amorphous In–Ga–Zn oxide (In:Ga:Zn = 1:2:1)", "defect": "an oxygen vacancy", "method": "Plane-wave PAW DFT in VASP 6.6.1, with the potentials In_d, Ga_d_GW, Zn, O and H, at 450 eV, in a periodic amorphous cell of about 72 metal atoms, made self-consistent at the one k-point (¼, ¼, ¼). Each run begins with a rough one in PBEsol, which in a charged cell gives a BRMIX warning, as it starts from neutral atoms. Every run is a single point at a structure that r²SCAN relaxed in our DFT code, in a cell that a learned potential had quenched. A defect's structure is a minimum from a search about one site. It needn't be the lowest there, nor its charge the stable one. The cell has one defect for about 100 O, and a uniform background cancels any charge. Its O are matched to the perfect film's by the least movement, which also names any vacant site, and a distance from the defect is from the nearest of that site and its H. r²SCAN and LAK are meta-GGAs, and HSE06 is a screened hybrid. A hyperfine coupling, as ESR or ENDOR sees it, is between the cell's one unpaired electron and a nucleus, with the atoms at rest, scalar relativity and no spin–orbit coupling. It has an isotropic (Fermi contact) part and a dipolar one, and its principal values include both. The core's polarisation is included for O, and left out for the metals. The nuclear g-factors are 5.586 for ¹H, −0.758 for ¹⁷O, 1.231 for ¹¹⁵In, 1.344 for ⁶⁹Ga and 0.350 for ⁶⁷Zn, from PySCF's table. An atom's spin is that within its own sphere, so the atoms' spins add up to less than one, and H's small sphere holds only about 37% of a neutral H atom's. The spread is the share of the atoms over which the spin lies, by the participation ratio of their spins' sizes. The pattern's standard deviation is that in field of all the ESR lines together, resolved splittings included, from the couplings of all the cell's In, Ga and H, taken as those isotopes, over all directions, at a g of 2 and in a much greater field. It isn't one line's width, and where one nucleus gives most of it, ESR may see separate lines. In, Ga and Zn count as bonded to O within 2.65, 2.35 and 2.5 Å, and to H within 2.45, 2.2 and 2.25, and H to O within 1.3.", "film's_making": "The film is modelled by 8 cubic, periodic and stoichiometric cells of 171 atoms, with no surface and no hydrogen of their own. A learned potential cooled each from a melt, at 10 K/ps from 1,900 to 700 K, at no pressure. r²SCAN relaxed the cells to zero pressure, though a cube keeps a shear stress of about 1 GPa, and aged them: it put a vacancy (neutral, and +2) or a proton at each O, or a hydride beside each metal atom, relaxed, undid that and relaxed again, and kept any form that was over 0.04 eV lower with no O–O or metal–metal bond. A wider search can still find lower ones. A sputtered or ALD film isn't made so, and its structure may differ.", "known_errors": "Such a form is almost never the stable one, and many sites have none. Of about 2,100, 99% lay over the mean of the two neighbouring charges in HSE06, and a neutral H atom by 1.7 to 3.2 eV. In eight small radicals in r²SCAN, each element's largest principal values were on average within 3% of those of PySCF with all electrons. In another, whose spin lies in a p orbital of O, r²SCAN's isotropic part there was 50% too large, and HSE06's 4%. At a Zn with spin in its d shell, the core's term that is left out can exceed the isotropic coupling. In six defects' cells in r²SCAN, four k-points moved the largest isotropic coupling by at most 3%, though in three the gap closed, so a larger cell, which wasn't tried, might not hold the electron so. LAK's and HSE06's values are at r²SCAN's structure, and would differ at their own. No second code has repeated a film.", "lab_check": "Against the largest principal values at ten nuclei, of interstitial Zn in ZnSe, H in CaF₂, muonium in MgO and the radicals ZnH, GaO and InO, HSE06's median miss was 5%, with eight within 30%, which passes our bars of 15% and three quarters. r²SCAN's was 5%, and LAK's 6%. But the only Ga and In among them, in GaO and InO, were 46 and 68% too small in HSE06, 30 and 44% in r²SCAN, and 10 and 12% in LAK. We found no measured coupling of a vacancy, or in a film.", "series": "Hyperfine couplings: oxygen vacancies in amorphous In–Ga–Zn oxide (In:Ga:Zn = 1:2:1)", "cell": {"name": "cell 2, site 124, from a later search", "atoms_with_no_defect": "In18 Ga36 Zn18 O99", "side_Å": 12.88, "film's_density_g/cm³": 5.66}, "charge": "+1", "metals_about_the_vacant_site_in_the_perfect_film": "Ga2Zn", "atoms_within_4_Å_of_the_defect_or_described_below,_by_their_numbers_in_this_cell,_xyz_in_Å": "the vacant site: 0.00 0.00 0.00; Zn 64: 1.17 -0.53 -1.19; Ga 19: -1.49 -1.02 -0.26; O 84: 1.33 1.18 -2.11; O 167: -1.70 -1.63 1.48; O 93: 1.14 1.20 2.28; O 120: 2.68 -0.91 0.01; O 123: -2.81 0.36 -0.32; Ga 47: 0.53 2.53 1.23; O 85: -0.85 2.77 0.16; O 97: 0.76 -2.72 0.76; Ga 43: -0.03 -2.15 2.39; Ga 50: -2.46 1.99 0.54; O 91: 0.96 -2.06 -2.29; O 105: -2.06 -2.32 -1.45; O 138: 2.25 2.56 0.37; Ga 48: 2.58 -2.37 1.15; O 99: -2.24 1.78 2.40; O 157: -0.30 -0.80 3.64; Ga 46: 2.66 2.23 -1.40; In 9: -3.72 -2.00 2.03; Ga 32: -4.61 -0.16 -0.68", "electrons": "one more than O²⁻, OH⁻, H⁻ and H₂ need", "spin's_spread": {"r²SCAN": 0.033, "LAK": 0.034, "HSE06": 0.029}, "atom_with_the_most_spin_in_its_sphere": {"r²SCAN": "Ga 19", "LAK": "Ga 19", "HSE06": "Ga 19"}, "nuclei,_which_are_any_H_and_the_atoms_with_the_most_spin_or_contact_density": [{"nucleus": "⁶⁹Ga of atom 19", "neighbours": "O at 1.85, 1.86 and 1.92 Å; nearest metal Zn at 2.85 Å", "from_the_defect_Å": 1.82, "in_the_perfect_film": "O at 1.84, 1.84, 1.85 and 1.89 Å; nearest metal Ga at 3.09 Å", "moved_from_there_Å": 0.2, "spin_in_s,_p_and_d": {"r²SCAN": "0.114 0.121 0.006", "LAK": "0.116 0.118 0.004", "HSE06": "0.119 0.126 0.008"}, "isotropic_coupling_MHz": {"r²SCAN": 2182, "LAK": 2254, "HSE06": 2255}, "principal_values_MHz": {"r²SCAN": [2105, 2105, 2336], "LAK": [2173, 2173, 2415], "HSE06": [2174, 2174, 2416]}}, {"nucleus": "⁶⁷Zn of atom 64", "neighbours": "O at 1.89, 1.95 and 1.97 Å; nearest metal Ga at 2.85 Å", "from_the_defect_Å": 1.75, "in_the_perfect_film": "O at 1.89, 1.97, 1.98 and 2.00 Å; nearest metal Ga at 3.07 Å", "moved_from_there_Å": 0.26, "spin_in_s,_p_and_d": {"r²SCAN": "0.020 0.036 0.019", "LAK": "0.018 0.035 0.019", "HSE06": "0.022 0.037 0.016"}, "isotropic_coupling_MHz": {"r²SCAN": 84, "LAK": 74, "HSE06": 91}, "principal_values_MHz": {"r²SCAN": [75, 77, 101], "LAK": [64, 67, 92], "HSE06": [81, 84, 108]}}, {"nucleus": "¹⁷O of atom 105", "neighbours_(and_how_many_O_each_metal_has)": "Ga at 1.85 Å (3 O), In at 2.16 Å (4 O), In at 2.22 Å (5 O)", "from_the_defect_Å": 3.43, "in_the_perfect_film": "Ga at 1.84 Å (4 O), In at 2.14 Å (4 O), In at 2.26 Å (5 O)", "moved_from_there_Å": 0.18, "spin_in_s,_p_and_d": {"r²SCAN": "0.004 0.055 0.000", "LAK": "0.004 0.057 0.000", "HSE06": "0.004 0.054 0.000"}, "isotropic_coupling_MHz": {"r²SCAN": -32.9, "LAK": -35.6, "HSE06": -32.6}, "principal_values_MHz": {"r²SCAN": [-21.6, -21.8, -55.2], "LAK": [-24.5, -25.0, -57.3], "HSE06": [-21.3, -21.7, -54.9]}}, {"nucleus": "¹⁷O of atom 167", "neighbours_(and_how_many_O_each_metal_has)": "Ga at 1.86 Å (3 O), Ga at 1.97 Å (5 O), In at 2.13 Å (5 O)", "from_the_defect_Å": 2.78, "in_the_perfect_film": "Ga at 1.85 Å (4 O), Ga at 1.97 Å (5 O), In at 2.10 Å (5 O)", "moved_from_there_Å": 0.13, "spin_in_s,_p_and_d": {"r²SCAN": "0.004 0.040 0.000", "LAK": "0.004 0.043 0.000", "HSE06": "0.004 0.039 0.000"}, "isotropic_coupling_MHz": {"r²SCAN": -35.3, "LAK": -37.0, "HSE06": -34.8}, "principal_values_MHz": {"r²SCAN": [-26.8, -27.1, -52.1], "LAK": [-28.6, -28.7, -53.7], "HSE06": [-26.3, -26.7, -51.4]}}, {"nucleus": "¹¹⁵In of atom 9", "neighbours": "O at 2.07, 2.11, 2.13, 2.16 and 2.20 Å; nearest metal Zn at 2.97 Å", "from_the_defect_Å": 4.69, "in_the_perfect_film": "O at 2.07, 2.10, 2.11, 2.13 and 2.19 Å; nearest metal Zn at 2.97 Å", "moved_from_there_Å": 0.11, "spin_in_s,_p_and_d": {"r²SCAN": "0.002 0.002 0.001", "LAK": "0.002 0.002 0.001", "HSE06": "0.002 0.002 0.001"}, "isotropic_coupling_MHz": {"r²SCAN": 56.7, "LAK": 48.6, "HSE06": 52.4}, "principal_values_MHz": {"r²SCAN": [53.5, 53.9, 62.6], "LAK": [45.3, 45.7, 54.8], "HSE06": [49.3, 49.6, 58.3]}}, {"nucleus": "⁶⁹Ga of atom 32", "neighbours": "O at 1.82, 1.84, 1.85 and 1.90 Å; nearest metal Zn at 3.17 Å", "from_the_defect_Å": 4.66, "in_the_perfect_film": "O at 1.82, 1.83, 1.85 and 1.88 Å; nearest metal Zn at 3.11 Å", "moved_from_there_Å": 0.04, "spin_in_s,_p_and_d": {"r²SCAN": "0.002 0.002 0.001", "LAK": "0.002 0.002 0.001", "HSE06": "0.002 0.002 0.001"}, "isotropic_coupling_MHz": {"r²SCAN": 34.7, "LAK": 31.0, "HSE06": 29.8}, "principal_values_MHz": {"r²SCAN": [32.4, 32.7, 38.9], "LAK": [28.5, 28.8, 35.7], "HSE06": [27.6, 27.9, 33.9]}}], "ESR_pattern's_standard_deviation_mT": {"whole": {"r²SCAN": 87.6, "LAK": 90.4, "HSE06": 90.4}, "without_the_nucleus_that_adds_most": {"r²SCAN": 7.6, "LAK": 6.7, "HSE06": 6.9}}, "run_times": ["r²SCAN single point with spin, and hyperfine couplings, in VASP (170 atoms): 2,114 s on 16 vCPUs (Intel Xeon).", "LAK single point with spin, and hyperfine couplings, in VASP (170 atoms): 2,079 s on 16 vCPUs (AMD EPYC).", "HSE06 single point with spin, and hyperfine couplings, in VASP (170 atoms): 3,716 s on 32 vCPUs (Intel Xeon)."]}